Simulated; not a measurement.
{"formula": "Sr2Pt4BiAs3", "space_group": "P-4m2", "property": "relaxed structure and formation energy", "method": {"name": "r²SCAN", "program": "dft", "known_error": "On compounds other than oxides and halides in our tests, it missed measured formation enthalpies by 0.06 eV per atom and volumes by 1.6% on average. Its competing phases and elements may have used any of our builds. Put on one zero, their energies agreed within 0.13 meV per atom in nine of ten, but about one magnetic run in fifty ended in another state."}, "notes": ["A learned potential took the relaxation's first steps, and DFT finished it. No distortion of lower symmetry was looked for, except any that an order of spins or orbitals brings, so the crystal may be unstable against one.", "The values with spin–orbit coupling rest on a further run, with no atom moved. All the others leave it out. In our tests on four compounds of Pb, formation energies lay 0.12 eV per atom below measured enthalpies on average without the coupling, and 0.03 below with it.", "The hull is built from a list of measured and predicted phases of these elements, in the same method. Most of those were relaxed by a learned potential and then loosely by DFT, which in a few left the potential's cell as it was.", "In our tests the cohesive energies of 22 transition metals missed by 0.4 eV per atom on average, and a compound carries its elements' errors in proportion.", "Without spin–orbit coupling, which lowers free atoms of Tl, Pb, Bi and Po, the cohesive energy is too high.", "The states at the Fermi level are averaged over about 0.1 eV.", "A label such as Pt1 counts that element's sites, in the structure's order.", "Our list of phases has no other structure of this formula, so none was compared."], "values": {"formation_energy_eV_per_atom": -0.734, "energy_above_hull_meV_per_atom": 130, "cohesive_energy_eV_per_atom": 4.45, "band_gap_eV": 0.0, "states_at_fermi_level_per_eV_per_atom": 0.47, "unenhanced_sommerfeld_coefficient_mJ_per_K2_per_mol_of_atoms": 1.1, "density_g_per_cm3": 10.8, "volume_Å3_per_atom": 21.35, "magnetic_order": "none", "formation_energy_with_spin_orbit_eV_per_atom": -0.695, "band_gap_with_spin_orbit_eV": 0.0, "states_at_fermi_level_with_spin_orbit_per_eV_per_atom": 0.46, "dimensions_of_bonding": 3, "is_polar": false, "nearest_neighbours_Å": {"Pt–As": 2.43, "Pt–Bi": 2.73, "Sr–Pt": 3.34}, "neighbours": {"Sr": "8 Pt (4 at 3.34 and 4 at 3.43 Å), 6 As (4 at 3.42 and 2 at 3.57 Å) and 2 Bi at 3.57 Å [1 more As at 3.71 Å]", "Pt1 and Pt2": "4 As at 2.59 Å, 4 Pt at 3.20 Å and 4 Sr at 3.34 Å [PtAs₄ tetrahedron, angles 104 to 122°]", "Pt3": "3 As (1 at 2.43 and 2 at 2.73 Å), 2 Bi at 2.73 Å and 4 Sr at 3.43 Å", "Bi": "4 Pt at 2.73 Å, 4 As at 3.20 Å and 4 Sr at 3.57 Å", "As1": "4 Pt at 2.73 Å, 4 Bi at 3.20 Å and 4 Sr at 3.57 Å [distorted AsPt₄Bi₄Sr₄ cuboctahedron]", "As2": "5 Pt (1 at 2.43 and 4 at 2.59 Å) and 4 Sr at 3.42 Å"}, "lowest_mixture_of_other_formulas": [{"formula": "SrPtAs", "space_group": "I4_1md", "share_of_atoms": 0.5, "formation_energy_eV_per_atom": -1.164, "structure_is_from": "Alexandria"}, {"formula": "SrPt4As6", "space_group": "C2/c", "share_of_atoms": 0.233, "formation_energy_eV_per_atom": -0.769, "structure_is_from": "the Materials Project"}, {"formula": "PtBi", "space_group": "P6_3/mmc", "share_of_atoms": 0.2, "formation_energy_eV_per_atom": -0.277, "structure_is_from": "the Materials Project"}, {"formula": "Sr2Pt8As", "space_group": "Amm2", "share_of_atoms": 0.067, "formation_energy_eV_per_atom": -0.712, "structure_is_by_analogy": true}], "energy_above_that_mixture_meV_per_atom": 130}, "structure": {"cell": {"a": 4.525, "c": 10.43}, "sites": [["Sr", "2g", 0, 0.5, 0.2356], ["Pt", "1a", 0, 0, 0], ["Pt", "1b", 0.5, 0.5, 0], ["Pt", "2g", 0, 0.5, 0.6467], ["Bi", "1c", 0.5, 0.5, 0.5], ["As", "1d", 0, 0, 0.5], ["As", "2g", 0, 0.5, 0.88]], "relaxed_in": "r²SCAN", "before_relaxation": {"source": "a calculated one from the Alexandria database", "space_group": "P-4m2", "cell": {"a": 4.522, "c": 10.696}, "sites": [["Sr", "2g", 0, 0.5, 0.2342], ["Pt", "1a", 0, 0, 0], ["Pt", "1b", 0.5, 0.5, 0], ["Pt", "2g", 0, 0.5, 0.6496], ["Bi", "1c", 0.5, 0.5, 0.5], ["As", "1d", 0, 0, 0.5], ["As", "2g", 0, 0.5, 0.8793]]}}, "notes_on_the_results": {"notes": ["Through its 6 As, Sr shares faces with 2 Sr, edges with 2 Sr, 9 Pt and 2 Bi, and corners with 8 Sr (Sr–As–Sr 127 to 139°), 10 Pt and 4 Bi. Through their 4 As, Pt1 and Pt2 each share edges with 4 Sr and 4 Pt, and corners with 8 Sr and 8 Pt (Pt–As–Pt 119 to 122°). Through its 3 As, Pt3 shares edges with 5 Sr and 2 Bi, and corners with 2 Sr, 10 Pt (Pt–As–Pt 108 to 119°) and 4 Bi. Through its 4 As, Bi shares edges with 4 Sr, 4 Pt and 4 Bi, and corners with 8 Sr, 8 Pt and 4 Bi (Bi–As–Bi 180°).", "The formation energy is relative to fcc Sr (ferromagnetic in r²SCAN, unlike the real metal; the moments lower that metal by about 8 meV per Sr atom), fcc Pt, rhombohedral Bi and black As (not its usual form).", "No lower state came from starting with parallel or opposed spins."]}, "run_times": {"relaxation_and_ground_state": ["The learned potential PET-MAD, first guess at the structure, which DFT may not use (10 atoms): 10 s on 4 vCPUs (Intel Xeon).", "r²SCAN single point, 8 runs: from 16 s (10 atoms, 75 k-points, spin-polarised) to 46 s (20 atoms, 72 k-points, spin-polarised, light settings) on 4 vCPUs, summing to 3.7 min.", "r²SCAN single point, 2 runs (20 atoms, 72 k-points, spin-polarised, light settings): 14 to 38 s each on 16 vCPUs (AMD EPYC).", "r²SCAN relaxation (10 atoms, 196 k-points, 6 steps): 14 s on 16 vCPUs (AMD EPYC).", "r²SCAN single point with band energies (10 atoms, 216 k-points, bands at 121 k-points): 16 s on 16 vCPUs (Intel Xeon).", "r²SCAN single point with density of states (10 atoms, 147 k-points, 1,176-point k-mesh for the density of states): 12 s on 16 vCPUs (AMD EPYC).", "r²SCAN+SOC single point with density of states (10 atoms, 147 k-points, 1,176-point k-mesh for the density of states): 51 s on 16 vCPUs (AMD EPYC).", "Together these used 54 vCPU-minutes."]}}